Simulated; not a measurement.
{"material": "Ruddlesden–Popper Sr₃Zr₂O₇, as a (001) film at −2% biaxial strain", "wanted": "its permittivity, soft modes and gap, as a capacitor's dielectric", "series": ["Ruddlesden–Popper Sr₃M₂O₇, as a (001) film at −2% biaxial strain: M changes", "Ruddlesden–Popper Srₙ₊₁ZrₙO₃ₙ₊₁, as a (001) film at −2% biaxial strain: n changes", "Ruddlesden–Popper Sr₃Zr₂O₇, as a (001) film under biaxial strain: the strain changes", "Ruddlesden–Popper A₃Zr₂O₇, as a (001) film at −2% biaxial strain: A changes"], "method": "Plane-wave PAW DFT in VASP 6.6.1 (a patched build, r10), at 0 K and without spin, in a neutral periodic cell, Sr₆Zr₄O₁₄. It has a cutoff of 600 eV, mostly the GW potentials, a correction for Pulay stress, and 16 k-points, moved a quarter of a step off Γ. The learned potential PET-MAD searched for distortions from 33 shaken starts, and PBEsol relaxed its lowest 2 minima and went on from the lowest. Each functional relaxed the atoms and the lattice itself, and went on downhill wherever a vibration at Γ was unstable, alone or with a strain, whose stiffness was taken from the learned potential. So only distortions with this cell's period were tried. The film is a bulk cell with no surfaces, which can stretch and shear out of its plane. Its strain is counted from the stress-free cell's lattice in the same functional, made tetragonal at its own volume, and is positive in tension. Force constants are by central differences: along all 69 directions in PBEsol, and along the soft and polar ones (14 in r²SCAN+rVV10 and 13 in the LDA) in the others, with PBEsol's between the rest. Optical permittivities and Born charges are by perturbation theory, which VASP doesn't have for meta-GGAs. So each permittivity that is labelled r²SCAN+rVV10 has that functional's structure and forces, but PBEsol's optical part and Born charges on that structure. For fields of 1 MV/cm, the atoms are relaxed at fixed strain under the field's forces on their zero-field Born charges, with the symmetry that the field leaves. Gaps are on a finer mesh through Γ. A hybrid's is for the r²SCAN+rVV10 structure, as PBEsol's gap there plus the hybrid's change from it on a coarse mesh. The dielectric-dependent hybrid is PBE0 with its share of exact exchange set to 1 over PBEsol's mean optical permittivity there.", "definitions": "Permittivities are relative and at fixed strain, for one domain with classical ions at 0 K, and have no part from moving walls, hopping defects or carriers. a, b and c are the conventional axes of the ideal Ruddlesden–Popper structure, as this cell deforms them. Where it shears them, values along a, b and c are along the three perpendicular directions that lie nearest to them. A mean is a third of the trace. A numerical range is for every force constant being 0.1 eV/Å² stiffer or softer, and a permittivity is given as over a value where a direction that carries a dipole is too flat to resolve. The permittivity between two fields is the change in electric displacement over the change in field, each applied to the relaxed cell. An axis's soft mode is the lowest transverse vibration that gives at least a tenth of the ions' permittivity along it, or else the one that gives most. Where several give about a tenth, a slight change in the forces can change which that is. Even with no strain, a film's plane can split equal vibrations, and so their share. A negative frequency is an imaginary one. A polar distortion is one that allows a polarisation which the ions on their ideal sites wouldn't, and may be only a dopant's off-centring. Shifts are from the nearest ideal sites, less the anions' mean shift. Their polarisation has no part from the electrons, and includes that of the atoms that move around a dopant or vacancy, which isn't ferroelectricity. Space groups hold within 0.012 Å, and coordinations are Hoppe's effective ones. A cell's framework is the bonds of the cations on Zr's sites, up to 1.3 times each one's mean length. The cell counts as its phase while it keeps most of the ideal framework's bonds, gains few others, and keeps roughly its shape, so it may be tilted, distorted, or rebuilt around a dopant.", "known_errors": ["Against measurements, where the first method is judged by marks that were set beforehand. In these checks alone, a cell with any polar distortion counts as having a 1/ε of 0, since none of the measured crystals is ferroelectric.", "1/ε of zirconates, hafnates, scandates and like perovskites at room temperature, in r²SCAN+rVV10, PBEsol and the LDA: 22 values are off by a mean 10%, 13% and 11%, or with signs −2.5%, −8% and −2.3% (mark 20%). That passes.", "1/ε between undoped oxides or their axes, in r²SCAN+rVV10, PBEsol and the LDA: 20 changes are off by 23%, 24% and 26% of their mean size (mark 50%); the sign is right in 20, 20 and 20 of 20 (mark 80%). That passes. Scored again afterwards, with each polar cell's own permittivity: 20 changes are off by 24%, 26% and 26% of their mean size; the sign is right in 20, 19 and 20 of 20.", "Anatase's soft mode under strain, with no measurement on strained rutile, in r²SCAN+rVV10, PBEsol and the LDA: 3 changes are off by 113%, 121% and 62% of their mean size (mark 50%); the sign is right in 3, 3 and 3 of 3 (mark 100%). That misses.", "The permittivity in a field has no check against measurements for such oxides.", "Undoped oxides' soft modes at room temperature, in r²SCAN+rVV10, PBEsol and the LDA: 11 values are off by a mean 17%, 27% and 15%, or with signs −14%, −27% and −9% (mark 15%). That misses.", "Lattice constants from rutile to RuO₂, IrO₂ and SnO₂, in r²SCAN+rVV10, PBEsol and the LDA: 6 changes are off by 10%, 17% and 16% of their mean size (mark 20%); the sign is right in 6, 6 and 6 of 6 (mark 100%). That passes.", "Undoped oxides' lattice constants at room temperature, in r²SCAN+rVV10, PBEsol and the LDA: 12 values are off by a mean 0.2%, 0.3% and 1.2%, or with signs −0.2%, −0.3% and −1.2% (mark 0.5%). That passes.", "Undoped oxides' optical permittivity, which for the first method is PBEsol's on its structure, in r²SCAN+rVV10, PBEsol and the LDA: 7 values are off by a mean 15%, 16% and 15%, or with signs 15%, 16% and 15% (mark 10%). That misses.", "Undoped oxides' gaps, mostly optical ones, in HSE06, the dielectric-dependent hybrid, r²SCAN+rVV10, PBEsol and the LDA: 18 values are off by a mean 8%, 6%, 29%, 42% and 40%, or with signs −2.6%, 3.0%, −29%, −42% and −40% (mark 10%); 11 changes are off by 38%, 20%, 38%, 48% and 43% of their mean size (mark 50%); the sign is right in 10, 11, 10, 9 and 10 of 11 (mark 80%). That passes.", "A ferroelectric cell's permittivity is that of one frozen domain. So a dopant or strain that makes it more polar can lower it here, and yet raise it at room temperature, by bringing the Curie point nearer. No such permittivity has a check against measurements.", "A finer k-mesh moved a soft mode's force constant by up to 0.1 eV/Å² in rutile, anatase and SrTiO₃, which is about 3% of a permittivity of 100, and 30% of one of 1,000. Equivalent axes can differ by as much. Four cases were repeated whole on finer meshes, which moved their gaps by under 1%.", "In the first 63 repeats in Quantum ESPRESSO, with other potentials, PBEsol's 1/ε differed by a median 3%. Soft crystals differed more: KTaO₃'s permittivity was about 330 here and 2,500 there, and BaO's 109 and 75.", "The learned potential slightly favours polar forms. Of the first 135 cells that were searched again from another seed, two ended lower, by 1 and 4 meV per formula unit. "], "static_permittivity_normal_to_the_film": {"r²SCAN+rVV10": 19.1, "PBEsol": 20.4, "LDA": 19.1}, "static_permittivity_along_a_b_c": {"r²SCAN+rVV10": [30.5, 30.5, 19.1], "PBEsol": [31.6, 31.6, 20.4], "LDA": [29.4, 29.4, 19.1]}, "mean_static_permittivity": {"r²SCAN+rVV10": 26.7, "PBEsol": 27.9, "LDA": 26.0}, "principal_static_permittivities": {"r²SCAN+rVV10": [19.1, 27.6, 33.5], "PBEsol": [20.4, 29.0, 34.2], "LDA": [19.1, 27.4, 31.5]}, "optical_permittivity_along_a_b_c": {"PBEsol on the r²SCAN+rVV10 structure": [4.41, 4.41, 4.37], "PBEsol": [4.41, 4.41, 4.36], "LDA": [4.41, 4.41, 4.36]}, "normal to the film": {"static_permittivity's_numerical_range": {"r²SCAN+rVV10": [18.9, 19.4], "PBEsol": [20.1, 20.8], "LDA": [18.8, 19.5]}, "permittivity_between_fields_of_±1_MV_per_cm": {"r²SCAN+rVV10": 19.1, "PBEsol": 20.5, "LDA": 19.2}, "polarisation_gained_in_each_field_uC_per_cm2": {"r²SCAN+rVV10": [1.6, 1.6], "PBEsol": [1.73, 1.73], "LDA": [1.62, 1.62]}, "energy_stored_in_each_field_J_per_cm3": {"r²SCAN+rVV10": [0.8, 0.8], "PBEsol": [0.87, 0.87], "LDA": [0.81, 0.81]}}, "soft_mode_along_a_b_c_per_cm": {"r²SCAN+rVV10": [86, 86, 198], "PBEsol": [140, 140, 188], "LDA": [148, 148, 194]}, "its_share_of_the_ions'_permittivity": {"r²SCAN+rVV10": [0.13, 0.13, 0.17], "PBEsol": [0.13, 0.13, 0.17], "LDA": [0.11, 0.11, 0.18]}, "the_cell's_lowest_and_highest_optical_vibration_per_cm": {"PBEsol": [78, 795]}, "gap_eV": {"r²SCAN+rVV10": 4.42, "PBEsol": 3.88, "LDA": 3.88, "HSE06": 5.48, "dielectric-dependent hybrid": 6.03}, "dielectric-dependent_hybrid's_share_of_exact_exchange": 0.228, "space_group": {"r²SCAN+rVV10": "Cmc2_1, with a polar distortion", "PBEsol": "Cmc2_1, with a polar distortion", "LDA": "Cmc2_1, with a polar distortion"}, "a_b_c_A": {"r²SCAN+rVV10": [4.026, 4.026, 21.336], "PBEsol": [4.021, 4.021, 21.204], "LDA": [3.986, 3.986, 21.028]}, "angles_deg": {"r²SCAN+rVV10": [90.0, 90.0, 90.0], "PBEsol": [90.0, 90.0, 90.0], "LDA": [90.0, 90.0, 90.0]}, "volume_per_formula_unit_A3": {"r²SCAN+rVV10": 172.88, "PBEsol": 171.41, "LDA": 167.08}, "mean_polar_shift_of_Zr_along_a_b_c_A": {"r²SCAN+rVV10": [-0.007, 0.007, 0.0], "PBEsol": [-0.011, 0.011, 0.0], "LDA": [-0.009, 0.009, 0.0]}, "polarisation_of_the_ions'_shifts_by_formal_charges_uC_per_cm2": {"r²SCAN+rVV10": 3.3, "PBEsol": 4.5, "LDA": 4.5}, "mean_angle_at_the_anions_that_join_octahedra_deg": {"r²SCAN+rVV10": 155.6, "PBEsol": 154.8, "LDA": 154.0}, "as_a_film": {"normal_along_a_b_c": [0.0, 0.0, 1.0], "mean_stress_in_the_plane_GPa": {"r²SCAN+rVV10": -3.7, "PBEsol": -3.9, "LDA": -4.0}, "energy_over_the_stress-free_cell_meV_per_formula_unit": {"r²SCAN+rVV10": 85.7, "PBEsol": 87.6, "LDA": 88.2}}, "what_explains_them_in_r²SCAN+rVV10": {"by_element": {"Sr": {"mean_bond_A": 2.613, "shortest_bond_A": 2.455, "coordination": 6.7, "largest_shift_A": 0.2, "mean_PBEsol_born_charge_along_a_b_c_e": [2.4, 2.4, 2.68]}, "Zr": {"mean_bond_A": 2.082, "shortest_bond_A": 2.062, "coordination": 6.0, "largest_shift_A": 0.06, "mean_PBEsol_born_charge_along_a_b_c_e": [5.92, 5.92, 5.23]}, "O": {"largest_shift_A": 0.5, "mean_PBEsol_born_charge_along_a_b_c_e": [-2.72, -2.72, -2.64]}}, "framework's_bonds": {"ideal": 24, "lost": 0, "new": 0}, "valence_edge": {"over_the_mean_potential_at_the_oxygen_cores_eV": 121.41, "elements'_shares": {"O": 0.95}}, "conduction_edge": {"over_the_mean_potential_at_the_oxygen_cores_eV": 125.83, "elements'_shares": {"Zr": 0.73, "Sr": 0.19, "O": 0.08}}}, "changes": {"from": "Ruddlesden–Popper Sr₃Zr₂O₇, as a (001) film at 0% biaxial strain", "1000 over the static permittivity normal to the film": {"r²SCAN+rVV10": -2.7, "PBEsol": -3.2, "LDA": -2.8, "methods_agree_on_the_sign": "yes"}, "1000 over the mean static permittivity": {"r²SCAN+rVV10": -0.1, "PBEsol": 0.3, "LDA": -0.8, "methods_agree_on_the_sign": "too close to tell"}, "the permittivity between fields of ±1 MV/cm normal to the film": {"r²SCAN+rVV10": 0.9, "PBEsol": 1.4, "LDA": 1.0, "methods_agree_on_the_sign": "yes"}, "the gap, in eV": {"r²SCAN+rVV10": 0.08, "PBEsol": 0.1, "LDA": 0.08, "HSE06": 0.08, "dielectric-dependent hybrid": 0.07, "methods_agree_on_the_sign": "yes"}}, "second_code": {"method": "PBEsol in Quantum ESPRESSO 7.5, with PseudoDojo's norm-conserving potentials at 100 Ry, on VASP's PBEsol structure and k-points. It has its own optical permittivity, Born charges and forces, with the ions free only along VASP's responses to fields. A negative inverse means that this structure is unstable there.", "1000_over_each_principal_static_permittivity": {"VASP": [29.2, 34.5, 49.0], "Quantum ESPRESSO": [28.5, 33.7, 48.2]}, "mean_optical_permittivity": {"VASP": 4.39, "Quantum ESPRESSO": 4.37}, "its_pressure_less_VASP's_GPa": -0.4}, "r²SCAN+rVV10_structure": {"cell_A": [[4.026, 4.026, 0.0], [4.026, -4.026, 0.0], [-2.013, -2.013, -10.668]], "fractional_positions": {"Sr": "0.1984 0.4783 0.3796; 0.9999 0.5261 0.0000; 0.6812 0.9783 0.3796; 0.3016 0.9783 0.6204; 0.5001 0.0261 0.0000; 0.8188 0.4783 0.6204", "Zr": "0.4025 0.5006 0.8031; 0.0975 0.0006 0.1969; 0.9006 0.0006 0.8031; 0.5994 0.5006 0.1969", "O": "0.1109 0.3026 0.8251; 0.2142 0.8026 0.8251; 0.2574 0.5139 0.6070; 0.2858 0.3026 0.1749; 0.5898 0.1978 0.7859; 0.2426 0.0139 0.3930; 0.8497 0.0139 0.6070; 0.9465 0.9875 0.0000; 0.3891 0.8026 0.1749; 0.6960 0.6978 0.7859; 0.9102 0.6978 0.2141; 0.8040 0.1978 0.2141; 0.6503 0.5139 0.3930; 0.5535 0.4875 0.0000"}}, "run_times": ["a search with the learned potential PET-MAD, 2 runs (24 atoms): 57 to 92 s each on 16 vCPUs (Intel Xeon).", "PBEsol permittivity and Born charges by perturbation theory in Quantum ESPRESSO (24 atoms): 2,265 s on 16 vCPUs (AMD EPYC).", "PBEsol forces on displaced atoms in Quantum ESPRESSO, 3 runs (24 atoms): 530 to 689 s each on 16 vCPUs (AMD EPYC)."]}